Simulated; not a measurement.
{"formula": "ZnIn2SnP4", "space_group": "I-42m", "property": "point defect", "of": {"defect": "Fe on Sn's site"}, "method": {"name": "r²SCAN supercell at one k-point, searched from several starting structures in PBEsol, corrected for its size, and set against HSE06's band edges", "program": "VASP 6.6.1, with our DFT code for the band edges and the permittivity, and pydefect 0.10.1 for the correction", "known_error": "Twenty-nine levels of Ti to Cu, nearly all in tetrahedral semiconductors, were 0.2 eV from measured ones on average, but both in gaps of over 3.5 eV were 0.8 too high; formation energies were 0.5 eV off for Schottky and Frenkel pairs, nearly all in halides, and a like calculation of neutral oxygen vacancies was 0.8 eV off."}, "caution": "Some of these results are doubtful; see the notes after them.", "structure": {"cell": {"a": 5.775, "c": 11.587}, "sites": [["Zn", "2a", 0, 0, 0], ["In", "4d", 0, 0.5, 0.25], ["Sn", "2b", 0, 0, 0.5], ["P", "8i", 0.2401, 0.2401, 0.1189]], "relaxed_in": "r²SCAN", "starting_structure": "a calculated one, made by putting other elements into a structure from the Materials Project or the Crystallography Open Database and relaxing it with the learned potential PET-OMat"}, "values": {"host_band_gap_eV": 1.46, "stable_charges": [0, -1, -2], "transition_levels": [{"charges": "0/-1", "above_valence_band_eV": 0.29, "below_conduction_band_eV": 1.17}, {"charges": "-1/-2", "above_valence_band_eV": 1.4, "below_conduction_band_eV": 0.06}], "formation_energy_with_fermi_level_at_valence_band_top_eV": {"+2": 2.43, "+1": 2.1, "0": 2.08, "-1": 2.36, "-2": 3.76, "-3": 6.1}, "formation_energy_with_fermi_level_in_mid_gap_eV": 1.63, "growth_for_these_energies": {"favours_the_defect": "most", "chemical_potentials_from_elements_at_0_K_eV": {"Fe": -0.5, "Sn": -0.1}, "in_equilibrium_with": ["the phases into which the crystal would decompose, in its place", "solid ZnSnP₂ from the Materials Project", "solid FeP from the Materials Project", "solid FeP₂ from the Materials Project", "solid Zn₃P₂ from the Materials Project"]}, "unpaired_electrons": {"0": 4, "-1": 5, "-2": 4}, "capture_of_a_carrier": {"charge_before": 0, "captures": "electron", "zero_phonon_line_eV": 1.17, "relaxation_energy_eV": 0.11, "mean_phonon_energy_meV": null, "huang_rhys_factor": null, "classical_barrier_to_nonradiative_capture_eV": null, "emission_peak_if_radiative_eV": 1.06, "emission_width_at_300_K_eV": 0.18}}, "ground_state": {"method": "r²SCAN", "program": "our DFT code", "energy_above_hull_meV_per_atom": 8, "magnetic_order": "none"}, "notes_on_the_results": {"notes": ["Charges from +2 to −4 were calculated, in a supercell of 48 atoms whose images lie 10.8 Å apart. There, at one mean-value k-point, away from Γ, VASP relaxed 32 defect structures with PBEsol, and then, with r²SCAN, the best at each charge that the defect held. A relaxation stops, often at its first step in the second functional, once it is predicted to gain under 4 meV more in the first or 8 meV in the second, and that gain is counted. One that runs out of steps may have up to 50 meV left. The size correction (after Kumagai and Oba) uses a static permittivity of 12.8.", "Aligned by the mean electrostatic potential, HSE06's valence-band top lies 0.26 eV below r²SCAN's, and its conduction-band bottom 0.12 eV above r²SCAN's, whose gap is 1.08 eV with the supercell's settings. These values leave out spin–orbit coupling, which narrows the ground state's gap by 0.03 eV. Unless it is said below, a deep level stays put while those edges move, so its depth changes by that edge's shift.", "No positive state was found to be stable in the gap (though the crossing (+1/0) lies only 0.02 eV inside the valence band).", "At a charge of −2, with four unpaired electrons and 92% of the atoms' spin on one Fe, it has 4 P at 2.37 Å, where Sn had 4 P at 2.53 Å. At a charge of −1, with five unpaired electrons and 84% of the atoms' spin on one Fe, it has 4 P at 2.35 Å, where Sn had 4 P at 2.53 Å. At a charge of 0, with four unpaired electrons and 90% of the atoms' spin on one Fe, it has 4 P at 2.35 Å, where Sn had 4 P at 2.53 Å.", "These energies put the crystal 8 meV per atom above its competing phases of other formulas, which is within the functional's error, so it is taken as level with them, which narrows the chemical potentials' range or fixes them.", "At a charge of 0 the defect can capture an electron from the conduction-band bottom, which frees 1.17 eV. The atoms then move, by 1.1 amu^½ Å in mass-weighted distance, and give 0.11 eV to phonons, so the emission peaks at 1.06 eV. Of that relaxation, 0.04 eV is the correction for the cell's size, mostly for the ions' polarisation beyond it. The motion and its forces are only those within the cell. They relax too little within the cell for the phonons' energy to be told from noise, but by a classical estimate the band is 0.18 eV wide at half its height at 300 K. As it came, that energy is 31 meV, for a Huang–Rhys factor of 3.4, which is only for information. The two states' parabolas cross 2.6 eV up, which is the classical barrier to capture without light. Any error in HSE06's gap passes into these energies. This isn't the light of a transition within Fe's own d or f shells, which wasn't calculated. With so little relaxation the barrier can't be told from noise either. In our tests in GaN, this method's emission peaks were 0.15 to 0.9 eV too low.", "Where Fe has a partly filled d or f shell, its levels are less sure, since r²SCAN misplaces such a shell. That near the conduction-band bottom, and at so high a charge, (−1/−2) may not lie in the gap at all, given the error of the correction for the cell's size.", "With the Fermi level at the valence-band top, the formation energy is 9.93 eV at a charge of −4. By these runs that charge is never stable, and in a larger cell the defect may not keep it.", "At a charge of −3, where it isn't stable, the last carriers may be the band's own, which only so small a cell holds near the defect. The size correction reaches 1.8 eV, so the energy at a charge of −3 is less sure. The level (−1/−2) lies inside r²SCAN's own conduction band, and would leave the gap if it moved with that edge to HSE06's. Only the nearest neighbours are listed, so longer bonds may be left out.", "The remaining notes are on the crystal's structure and ground state.", "At its size, the gap in r²SCAN is typically 20 to 40% too narrow, by our tests, and can be under half the real one."]}, "run_times": {"this_property": ["Our DFT code, r²SCAN single point (8 atoms, 75 k-points): 7 s on 4 vCPUs (AMD EPYC).", "Our DFT code, HSE06 single point with band energies (8 atoms, 75 k-points, bands at 3 k-points): 55 s on 16 vCPUs (AMD EPYC).", "Our DFT code, r²SCAN single point with band energies (8 atoms, 5×5×5 k-mesh, bands at 4 k-points): 8 s on 4 vCPUs (AMD EPYC).", "Our DFT code, r²SCAN DFPT Γ-point phonons, permittivity and Born charges with their ground state (8 atoms, 147 k-points, 8×8×8 k-mesh for the density and further k-points of its own for the field's response): 92 s on 16 vCPUs (AMD EPYC).", "pydefect, finite-size charge corrections, 37 runs: 2 to 3 s each on 4 vCPUs (AMD EPYC), summing to 92 s.", "Its runs, timed or not, include those on the perfect crystal, and any on an element, but not those behind its hull of competing phases."]}}